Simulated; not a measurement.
{"formula": "Fe2Pt", "space_group": "C2/m", "property": "plasma frequency and Fermi velocity", "method": {"name": "r²SCAN", "program": "The DFT code and BoltzTraP2 26.3.1", "known_error": "In our tests on 28 metals, its plasma frequencies missed the measured ones by 13% in the median and were mostly too high, most of all in the magnets Fe and FeSn, at 1.7 and 2.6 times the measured."}, "notes": ["BoltzTraP2 interpolated the bands from 741 irreducible k-points. The sums over the Fermi surface are at 300 K, without spin–orbit coupling. The plasma frequency is Drude's, unscreened. All electrons are taken to have one mean free path λ, which isn't calculated. Correlations that make electrons heavier are left out.", "These are the figures of the magnetic order that is given, and can change much with that order.", "The remaining notes are on the crystal's structure and ground state.", "r²SCAN puts the magnetic metals Cr, Fe and Co too low in energy beside many of their compounds, so one that has been made can seem unstable, most of all where that element is among its competing phases.", "r²SCAN can give a metal moments that are too large, or that the real one lacks, and can choose the wrong order."], "structure": {"cell": {"a": 8.516, "b": 3.638, "c": 5.445, "beta": 107.34}, "sites": [["Fe", "2a", 0, 0, 0], ["Fe", "2c", 0, 0, 0.5], ["Fe", "4i", 0.3348, 0, 0.1696], ["Pt", "4i", 0.3373, 0, 0.6778]], "relaxed_in": "r²SCAN", "starting_structure": "a calculated one from the Alexandria database"}, "values": {"plasma_frequency_eV": 5.63, "rms_fermi_velocity_1e5_m_per_s": 5.26, "resistivity_times_mean_free_path_1e-16_ohm_m2": 11.3, "lowest_plasma_frequency_eV": 5.5, "highest_plasma_frequency_eV": 5.77, "resistivity_times_mean_free_path_along_best_axis_1e-16_ohm_m2": 10.0, "resistivity_times_mean_free_path_along_worst_axis_1e-16_ohm_m2": 13.0, "spin_polarisation_of_current_percent": 68}, "ground_state": {"method": "r²SCAN", "program": "dft", "energy_above_hull_meV_per_atom": 43, "magnetic_order": "ferromagnetic"}, "notes_on_the_results": {"notes": ["The plasma frequency is 5.77 eV at 7° from the normal to the bc plane, 5.60 along b and 5.50 at 7° from c, with a root mean square of 5.63.", "The resistivity times λ is 10.0 × 10⁻¹⁶ Ω m² along b, 11.3 at 2° from the normal to the bc plane and 13.0 at 2° from c, with a harmonic mean of 11.3.", "The mean plasma frequency is 5.16 eV for the majority spin and 2.24 eV for the minority spin, which add in squares. In these sums the two spins have 0.13 and 0.46 states per eV and atom, with root-mean-square velocities of 10.4 and 2.37 × 10⁵ m/s. With one relaxation time, the current's spin polarisation is 68%, in favour of the majority spin.", "The remaining notes are on the crystal's structure and ground state.", "Another structure of this formula, one from Alexandria in space group I4_1/amd, lies 9 meV per atom below the crystal."]}, "run_times": {"this_property": ["r²SCAN single point with band energies, 4 runs (6 atoms, 1,323 k-points, spin-polarised): from 19 s (bands at 371 k-points) to 25 s (bands at 370 k-points) on 16 vCPUs (AMD EPYC), summing to 89 s.", "BoltzTraP2, band interpolation and Boltzmann transport, 2 runs (6 atoms): 18 s (11 bands, 262 irreducible k-points) and 20 s (10 bands, 741 irreducible k-points) on 4 vCPUs (AMD EPYC).", "Together these used 26 vCPU-minutes."]}}